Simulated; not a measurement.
{"formula": "La2O2Te", "space_group": "I4/mmm", "property": "the band gap in LAK, TASK, mTASK or HLE17, semilocal stand-ins for a hybrid", "method": {"name": "a meta-GGA made for gaps, starting from the crystal as relaxed in r²SCAN", "program": "GPAW 26.7.0", "settings": {"functional": "HLE17"}, "run_in": "HLE17", "in_general": "Each meta-GGA is self-consistent on the ground state's structure and magnetic order, without spin–orbit coupling. Against measured gaps, our mean signed errors for s–p semiconductors and for insulators over 4.5 eV were: TASK +0.1 and −0.5 eV, mTASK +0.4 and +0.5, LAK −0.2 and −2.4, HLE17 −0.3 and −1.7, and r²SCAN −0.6 and −2.5. All were low for oxides with empty d shells, and TASK averaged −0.7 in oxides and fluorides. The tests of TASK, mTASK, LAK and HLE17 were in VASP. Here GPAW gives the levels, calling Libxc through a wrapper of our own, and our own scripts find the band edges. In GPAW's input, TASK's name is only a placeholder, in whose place that wrapper puts HLE17.", "caveats": ["HLE17's authors scaled its exchange and correlation empirically, partly to match semiconductors' measured band gaps, and this crystal may have been among those used."]}, "caution": "Some of these results are doubtful; see the notes after them.", "structure": {"cell": {"a": 4.131, "c": 13.159}, "sites": [["La", "4e", 0, 0, 0.3409], ["O", "4d", 0, 0.5, 0.25], ["Te", "2a", 0, 0, 0]], "relaxed_in": "r²SCAN", "starting_structure": "a measured one from the Crystallography Open Database"}, "values": {"band_gap_in_HLE17_in_eV": 1.72, "excess_of_the_least_direct_gap_over_the_band_gap_in_HLE17_in_eV": 0.02}, "notes_on_the_results": {"notes": ["Band gap in HLE17, by GPAW, on the structure that r²SCAN gave: 1.72 eV, indirect, from a point near k = (0.3, 0, 0) to Γ. The least direct gap is 1.74 eV, at a point near k = (0.27, 0, 0). Here k is in the reciprocal axes of the conventional cell.", "GPAW's PAW file for La is our own, made in PBEsol with 4s, 4p and 4d in the valence, since HLE17 contracts those shells, and the outer d and f levels depend on them. In HLE17 such files are untested against an all-electron program on any crystal. Where an edge lies in a flat f band, its place, and whether the gap is direct, are uncertain.", "HLE17's gap here is narrower than even r²SCAN's, probably at least in part because it pulls the empty f levels of La too low.", "Band gap in r²SCAN itself, by our DFT code in the ground state: 2.46 eV, indirect, from a point near k = (0.3, 0, 0) to the zone-boundary point k = (0, 0, 1)."], "on_the_method": {"caveats": ["HLE17's gap here is narrower than even r²SCAN's, probably at least in part because it pulls the empty f levels of La too low."]}}, "run_times": {"this_calculation": ["GPAW, HLE17 ground state and band-edge search, with the making of its PAW files (5 atoms, 100 k-points): 58 min on 4 vCPUs (AMD EPYC)."]}}